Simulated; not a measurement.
{"formula": "RaPb(BO3)2", "space_group": "R-3", "property": "spin–orbit splittings at the band edges", "method": {"name": "r²SCAN with spin–orbit coupling", "program": "dft", "known_error": "In our tests on 11 semiconductors with no atom heavier than tellurium, r²SCAN's split-off energies were typically 5% under the measured ones (in Carrier and Wei, arXiv:cond-mat/0403409), while its gaps are usually too narrow, and its spin splittings have had only one test against measurement (Sakano et al., arXiv:1205.3005)."}, "notes": ["The bands, and so the gap, were made self-consistent with spin–orbit coupling, with no atom moved.", "The crystal has an inversion, which with time reversal keeps every level twofold, so no band's spins are split.", "Coordinates of k are in the reciprocal axes of the conventional cell.", "The remaining notes are on the crystal's structure and ground state.", "Nearly all the compounds of Ra from which the hull is built are copies of like elements' compounds, so a missing competing phase is likelier than usual.", "The gap in r²SCAN is typically 20 to 30% too narrow, by our tests."], "structure": {"cell": {"a": 5.152, "c": 18.582}, "sites": [["Ra", "3a", 0, 0, 0], ["Pb", "3b", 0, 0, 0.5], ["B", "6c", 0, 0, 0.2312], ["O", "18f", 0.044, 0.4297, 0.9022]], "relaxed_in": "r²SCAN", "starting_structure": "a guess, made by putting other elements into another crystal's structure, with its cell estimated from like compounds, by learned potentials and a fit to DFT's volumes"}, "values": {"r²SCAN_gap_without_the_coupling_eV": 2.41, "r²SCAN_gap_with_the_coupling_eV": 2.42, "valence_top_at": "zone-boundary point k = (0.5, 0, 0.5)", "conduction_bottom_at": "Γ", "valence_spin_splitting_meV": 0, "valence_spin_splitting_coefficient_α_eV_Å": 0, "conduction_spin_splitting_meV": 0, "conduction_spin_splitting_coefficient_α_eV_Å": 0}, "ground_state": {"method": "r²SCAN", "program": "dft", "energy_above_hull_meV_per_atom": 0, "magnetic_order": "none"}, "notes_on_the_results": {"notes": ["Without the coupling, neither edge is a threefold level that lies clear of the other bands, so no split-off energy is given."]}, "run_times": {"this_property": ["r²SCAN+SOC single point with band energies (10 atoms, 81 k-points, with a search for the band edges over many further k-points): 75 s on 16 vCPUs (Intel Xeon)."]}}